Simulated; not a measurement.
{"material": "amorphous La₀.₇Lu₀.₃O₁.₅ on 4H-SiC", "family": "amorphous insulators on GaN and silicon carbide", "design": {"channel": "4H-SiC", "host": "La", "guest": "Lu", "share": 0.3, "nitrogen": 0}, "what": "one cell of amorphous La₀.₇Lu₀.₃O₁.₅", "formula": "La25Lu11O54", "method": "Quenched from the melt with the learned potential PET-MAD, which also gave the vibrations, and relaxed with its cell in r²SCAN (our DFT code). The gap with vibrations is from one snapshot, so its difference from the gap at rest is noisy. A gap is at Γ. It passes over one filled level for every 20 anions, and up to as many empty ones that are spread over fewer than ten atoms. The optical permittivity is from r²SCAN in VASP.", "check_against_measurements": {"summary": "Barriers for holes were compared with 18 photoemission values from three groups, mostly of simple oxides on GaN. A change of insulator within one group's values was 0.63 eV off, against 1.03 eV for predicting no change, but among the metal oxides alone it was hardly better than predicting no change. Barriers for electrons failed the same check (1.6 eV off, no better than no change), and oxynitrides, the interface's own dipole and the other properties are unchecked.", "properties": {"barrier for holes": {"bar": "missed, with an error in a change of 0.63 eV, where 0.5 was allowed and predicting no change gives 1.03", "least_change_taken_as_resolved": "0.65 eV"}}, "failed": {"barrier for electrons": "an error in a change of 1.63 eV, against a bar of 0.50 and 1.60 for predicting no change"}}, "known_limit": "Against 12 measured cases on GaN and SiC, ten of this method's conduction edges were within about 0.8 eV, as often high as low. MgO's was about 3 eV too low, and that of an oxide of Al and Ti 1.5 eV too high. So a change in the barrier for electrons between insulators was no better than predicting none.", "caveats": ["By our own rule, a cell is partly crystallised if its cations' strongest Bragg peak is over half a perfect crystal's. Glassy ones have 0.15 to 0.4 of it, and some lie between.", "The hybrid's gaps of these glasses can miss those of real films by about 2 eV either way. Silica's is 9.9 eV against a measured 8.9 (Afanas'ev and Stesmans, 2000), and MgO's barriers on GaN are 2.3 eV for holes and 0.1 for electrons, against a measured 1.2 and 2.8 (Supardan and colleagues, 2019)."], "quench_ps": 13.8, "partly_crystallised": true, "density_g_cm3": 6.98, "optical_permittivity_zz": 4.107, "gap_ev": {"r2scan": 3.852, "hse06": 4.905, "dielectric_dependent_pbe0": 5.583, "dielectric_dependent_pbe0_with_vibrations": 5.221}, "cations": {"La": {"anions_around": 6.28, "median_bond_angstrom": 2.455}, "Lu": {"anions_around": 5.909, "median_bond_angstrom": 2.219}}, "largest_force_left_ev_angstrom": 0.051, "structure_from_learned_potential": {"lattice_angstrom": [[11.388, 0.0, 0.0], [0.0, 11.388, 0.0], [0.0, 0.0, 11.388]], "sites_fractional": [["O", 0.6248, 0.6637, 0.9919], ["O", 0.2697, 0.1737, 0.3515], ["Lu", 0.8977, 0.0358, 0.8762], ["La", 0.21, 0.3776, 0.3664], ["O", 0.5482, 0.2185, 0.4213], ["La", 0.1334, 0.0026, 0.6816], ["La", 0.5498, 0.3714, 0.2598], ["La", 0.5756, 0.4702, 0.9391], ["O", 0.4797, 0.9598, 0.397], ["O", 0.7632, 0.7855, 0.1958], ["O", 0.8518, 0.6419, 0.8316], ["Lu", 0.5867, 0.8364, 0.2679], ["O", 0.6767, 0.4359, 0.7601], ["La", 0.8652, 0.3473, 0.1501], ["La", 0.3887, 0.1114, 0.5044], ["Lu", 0.543, 0.8518, 0.5579], ["O", 0.181, 0.379, 0.9569], ["O", 0.7227, 0.485, 0.5091], ["O", 0.6449, 0.8393, 0.7167], ["La", 0.7002, 0.1065, 0.3613], ["La", 0.0531, 0.6165, 0.1985], ["O", 0.0624, 0.2629, 0.2075], ["O", 0.5605, 0.0304, 0.8747], ["O", 0.2384, 0.5581, 0.2701], ["O", 0.3852, 0.9321, 0.6571], ["O", 0.769, 0.3041, 0.3249], ["O", 0.1894, 0.7634, 0.1327], ["O", 0.7604, 0.2452, 0.601], ["O", 0.4168, 0.4172, 0.4227], ["La", 0.7705, 0.6146, 0.3458], ["O", 0.5827, 0.5662, 0.2795], ["O", 0.2493, 0.1702, 0.6623], ["O", 0.3961, 0.897, 0.0432], ["O", 0.763, 0.1601, 0.8447], ["La", 0.3019, 0.7299, 0.7155], ["Lu", 0.0823, 0.1168, 0.3389], ["O", 0.0141, 0.7598, 0.3404], ["O", 0.0394, 0.995, 0.989], ["O", 0.9718, 0.4889, 0.3785], ["La", 0.3867, 0.1134, 0.8169], ["Lu", 0.2068, 0.916, 0.0219], ["O", 0.9396, 0.9284, 0.718], ["O", 0.1795, 0.87, 0.8344], ["Lu", 0.8266, 0.3208, 0.7735], ["La", 0.9088, 0.9367, 0.1508], ["Lu", 0.1037, 0.2916, 0.643], ["O", 0.2704, 0.1253, 0.0017], ["O", 0.8544, 0.5512, 0.1522], ["Lu", 0.8699, 0.3562, 0.4802], ["La", 0.386, 0.0473, 0.1997], ["La", 0.3633, 0.6577, 0.1028], ["O", 0.7138, 0.9727, 0.5128], ["La", 0.0752, 0.205, 0.0058], ["La", 0.5768, 0.3549, 0.5818], ["La", 0.905, 0.8892, 0.4926], ["O", 0.4122, 0.7668, 0.2675], ["O", 0.4297, 0.4606, 0.0902], ["La", 0.2084, 0.8311, 0.3441], ["O", 0.9045, 0.0307, 0.3329], ["La", 0.7256, 0.6363, 0.6721], ["La", 0.4281, 0.6164, 0.4206], ["O", 0.8392, 0.867, 0.9532], ["Lu", 0.9879, 0.7808, 0.8382], ["La", 0.0412, 0.508, 0.8723], ["La", 0.0602, 0.5996, 0.538], ["La", 0.542, 0.8254, 0.9006], ["O", 0.5121, 0.1736, 0.6621], ["O", 0.8703, 0.6968, 0.5453], ["O", 0.4826, 0.6776, 0.6113], ["La", 0.6752, 0.0599, 0.6949], ["O", 0.6295, 0.7506, 0.4265], ["Lu", 0.3432, 0.311, 0.0284], ["O", 0.6725, 0.3463, 0.0728], ["O", 0.9206, 0.361, 0.9388], ["O", 0.1858, 0.4345, 0.5575], ["O", 0.0973, 0.658, 0.7373], ["La", 0.6424, 0.1469, 0.0246], ["O", 0.4618, 0.2166, 0.1455], ["O", 0.9569, 0.415, 0.669], ["O", 0.109, 0.9711, 0.4798], ["O", 0.3958, 0.6745, 0.8893], ["O", 0.4626, 0.2892, 0.8962], ["O", 0.1663, 0.9935, 0.211], ["O", 0.8507, 0.1191, 0.0675], ["Lu", 0.805, 0.6863, 0.0242], ["O", 0.0339, 0.2423, 0.4812], ["O", 0.2397, 0.7089, 0.5094], ["O", 0.6143, 0.0118, 0.1921], ["O", 0.0191, 0.1651, 0.782], ["O", 0.0082, 0.6723, 0.9991]]}, "structure_after_r2scan": {"lattice_angstrom": [[11.144, 0.331, 0.434], [0.331, 11.894, 0.21], [0.434, 0.21, 11.268]], "sites_fractional": [["O", 0.6092, 0.698, 0.0272], ["O", 0.2694, 0.179, 0.3305], ["Lu", 0.9315, 0.0265, 0.8624], ["La", 0.1729, 0.3643, 0.3291], ["O", 0.5547, 0.1623, 0.3128], ["La", 0.1558, 0.9957, 0.6611], ["La", 0.5292, 0.3548, 0.2538], ["La", 0.6729, 0.4948, 0.9866], ["O", 0.4542, 0.932, 0.4059], ["O", 0.7766, 0.7986, 0.2162], ["O", 0.8275, 0.6385, 0.8654], ["Lu", 0.5701, 0.847, 0.2728], ["O", 0.6926, 0.4336, 0.7902], ["La", 0.8725, 0.3572, 0.1828], ["La", 0.4104, 0.1145, 0.4655], ["Lu", 0.5381, 0.8481, 0.5684], ["O", 0.1669, 0.4158, 0.9939], ["O", 0.7402, 0.5113, 0.5273], ["O", 0.631, 0.8443, 0.7307], ["La", 0.7375, 0.1264, 0.3787], ["La", 0.0625, 0.6284, 0.199], ["O", 0.0479, 0.2395, 0.2072], ["O", 0.5621, 0.0524, 0.8706], ["O", 0.2478, 0.5286, 0.2425], ["O", 0.3606, 0.9087, 0.6623], ["O", 0.7614, 0.321, 0.3569], ["O", 0.2031, 0.7587, 0.1537], ["O", 0.7688, 0.2474, 0.6198], ["O", 0.4749, 0.3974, 0.4645], ["La", 0.755, 0.6047, 0.3343], ["O", 0.5852, 0.5427, 0.2694], ["O", 0.2608, 0.1598, 0.6294], ["O", 0.3313, 0.9676, 0.9619], ["O", 0.787, 0.1463, 0.8702], ["La", 0.296, 0.7208, 0.7277], ["Lu", 0.0884, 0.1044, 0.3484], ["O", 0.0283, 0.7362, 0.3713], ["O", 0.0476, 0.0151, 0.0013], ["O", 0.9711, 0.4732, 0.3507], ["La", 0.3822, 0.1216, 0.7995], ["Lu", 0.1885, 0.8586, 0.9897], ["O", 0.9272, 0.9443, 0.6932], ["O", 0.1252, 0.8578, 0.8107], ["Lu", 0.8457, 0.3044, 0.7855], ["La", 0.9284, 0.9445, 0.1655], ["Lu", 0.116, 0.2881, 0.6266], ["O", 0.272, 0.1925, 0.9713], ["O", 0.849, 0.5565, 0.1243], ["Lu", 0.868, 0.3673, 0.499], ["La", 0.346, 0.0751, 0.1385], ["La", 0.3917, 0.6398, 0.1144], ["O", 0.7006, 0.9632, 0.5103], ["La", 0.0768, 0.2208, 0.9941], ["La", 0.5666, 0.3459, 0.6394], ["La", 0.9039, 0.872, 0.4965], ["O", 0.4236, 0.7413, 0.2798], ["O", 0.4713, 0.4725, 0.0397], ["La", 0.2319, 0.8265, 0.3495], ["O", 0.9208, 0.0191, 0.3533], ["La", 0.7123, 0.6278, 0.6888], ["La", 0.4476, 0.5949, 0.4463], ["O", 0.8423, 0.8832, 0.9405], ["Lu", 0.9558, 0.7728, 0.7947], ["La", 0.0183, 0.5252, 0.9068], ["La", 0.0718, 0.5894, 0.5451], ["La", 0.5194, 0.8617, 0.9246], ["O", 0.5329, 0.1499, 0.6247], ["O", 0.8953, 0.7122, 0.6241], ["O", 0.491, 0.6662, 0.6362], ["La", 0.6975, 0.0454, 0.7043], ["O", 0.6232, 0.7366, 0.4321], ["Lu", 0.3571, 0.3536, 0.9751], ["O", 0.6894, 0.3306, 0.1053], ["O", 0.9111, 0.3622, 0.9501], ["O", 0.188, 0.4222, 0.5202], ["O", 0.1004, 0.6339, 0.7449], ["La", 0.644, 0.1373, 0.0452], ["O", 0.453, 0.2408, 0.0963], ["O", 0.9625, 0.4088, 0.6667], ["O", 0.1191, 0.9599, 0.4776], ["O", 0.3421, 0.7378, 0.9266], ["O", 0.4272, 0.3151, 0.8026], ["O", 0.1674, 0.9866, 0.2201], ["O", 0.7984, 0.0942, 0.1656], ["Lu", 0.7996, 0.7287, 0.0384], ["O", 0.0324, 0.2416, 0.4777], ["O", 0.2539, 0.6878, 0.5168], ["O", 0.5349, 0.9598, 0.121], ["O", 0.0315, 0.1775, 0.7807], ["O", 0.0118, 0.7118, 0.0053]]}, "run_times": ["r²SCAN and HSE06 on the channel's crystal in our DFT code (8 atoms): 8 s on 16 vCPUs (Intel Xeon).", "melt, quench and vibrations of the glass with PET-MAD, 6 runs (90 atoms): 1,186 to 3,933 s each on 4 vCPUs (AMD EPYC).", "r²SCAN relaxation of the glass in our DFT code, 6 runs (90 atoms): 345 to 924 s each on 16 vCPUs (AMD EPYC, Intel Xeon).", "levels of the glass in our DFT code, once with HSE06 and twice with dielectric-dependent PBE0, 6 runs (90 atoms): 463 to 1,477 s each on 16 vCPUs (Intel Xeon).", "melt and quench of the insulator on the channel with PET-MAD, 10 runs (265 atoms): 1,082 to 1,375 s each on 16 vCPUs (AMD EPYC).", "r²SCAN relaxation of the stack in our DFT code, 10 runs (361 atoms): 305 to 690 s each on 16 vCPUs (Intel Xeon)."]}